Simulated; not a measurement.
{"formula": "Cs2MnSnTe4", "space_group": "Fddd", "property": "magnetic ordering temperature, exchange couplings and magnons", "method": {"name": "r²SCAN+rVV10 fit to collinear orders' energies, with a classical Monte Carlo", "program": "The DFT code and UppASD 6.0.2", "known_error": "On insulators in our tests, it came within a quarter of the measured ordering temperature for 8 of 17, and was mostly too high."}, "notes": ["These values belong to the calculated collinear order, which may well not be the real one, and another order would have others.", "The couplings are from the energies of collinear orders, with the relaxed crystal held. 11 runs were made, in cells of up to 32 atoms. The k-meshes have 10 to 20 points.", "The model leaves out anisotropy, which can hold a collinear order against a small gain.", "The Curie–Weiss temperature is much rougher than an ordering temperature, and can have the wrong sign where couplings compete.", "A coupling's neighbours are the number of such pairs that an atom of its first site has, on average.", "With the same couplings, quantum spins S would have mean-field and Curie–Weiss temperatures (S + 1)/S times as large as these classical ones.", "For Cr, Mn, Fe and Ni, r²SCAN's couplings are about 1.2 to 2.2 times too strong (judging by Alaei et al., arXiv:2504.15764). Classical spins order too low, which partly hides that in the temperature.", "The values leave out spin–orbit coupling.", "The remaining notes are on the crystal's structure and ground state.", "Without a U, the gap in r²SCAN+rVV10 of a compound with moments on an open d shell can be several times too narrow.", "r²SCAN+rVV10 can choose the wrong magnetic order, or give one to a crystal that really has none."], "caution": "Some of these results are doubtful; see the notes after them.", "structure": {"origin_choice": 2, "cell": {"a": 6.768, "b": 14.936, "c": 25.973}, "sites": [["Cs", "16g", 0.125, 0.125, 0.4403], ["Mn", "8a", 0.125, 0.125, 0.125], ["Sn", "8b", 0.125, 0.125, 0.625], ["Te", "32h", 0.1241, 0.2751, 0.9363]], "relaxed_in": "r²SCAN+rVV10", "starting_structure": "a measured one from the Crystallography Open Database"}, "values": {"neel_temperature_K": null, "mean_field_temperature_K": null, "curie_weiss_temperature_K": -29, "model_keeps_the_order": false, "magnon_bandwidth_meV": null, "mean_spins_with_what_they_induce_μB": {"Mn": 5.0}, "chief_couplings": [{"pair": "Mn–Mn", "distance_Å": 6.77, "neighbours": 2, "spins": "opposed", "J_meV": -2.48}, {"pair": "Mn–Mn", "distance_Å": 7.68, "neighbours": 4, "spins": "25% opposed", "J_meV": 0.05}, {"pair": "Mn–Mn", "distance_Å": 8.2, "neighbours": 4, "spins": "half opposed", "J_meV": -0.46}, {"pair": "Mn–Mn", "distance_Å": 9.05, "neighbours": 4, "spins": "75% opposed", "J_meV": -0.25}]}, "ground_state": {"method": "r²SCAN+rVV10", "program": "dft", "energy_above_hull_meV_per_atom": 4, "magnetic_order": "antiferromagnetic"}, "notes_on_the_results": {"notes": ["They are fitted to E = −Σ J e·e over pairs of unit vectors, so a positive J favours parallel spins. There are 4 couplings, out to 9.0 Å, which take in those of longer bonds. The fit misses the energies by 0.07 meV per spin, where those energies span 6.7 meV per spin. So large a misfit could hide weak couplings that matter, so the results are rough.", "All of one atom's couplings add up to: Mn +5.58 meV. In such a sum each counts as positive where it favours this order. In the model, parallel spins lie 6.6 meV per spin above this order, with the structure held.", "Cooled in UppASD, the model ends in a spiral or canted state, 0.22 meV per spin below this order. That gain is 7.2% of the cooled state's energy. In that state the Mn–Mn pairs at 8.20 Å that are parallel in this order have a mean cosine of −0.14, and the Mn–Mn pairs at 8.20 Å that are opposed in this order have a mean cosine of −0.09.", "In a classical Monte Carlo (UppASD) the cooled state orders at 10 K, against 23 K in mean field. Since that state isn't the collinear order that was calculated, neither of its temperatures is given as a value."]}, "run_times": {"this_property": ["r²SCAN+rVV10 single point, 9 runs (32 atoms, spin-polarised): from 19 s (12 k-points) to 49 s (10 k-points) on 16 vCPUs (AMD EPYC), summing to 4.1 min.", "r²SCAN+rVV10 single point, 2 runs (16 atoms, 20 k-points, spin-polarised): 40 to 55 s each on 4 vCPUs (AMD EPYC).", "UppASD, classical Heisenberg Monte Carlo temperature scan with the model's ground state (4 spins and 28 couplings per cell, supercells of some thousands of spins): 24 s on 16 vCPUs (AMD EPYC).", "Together these used 79 vCPU-minutes."]}}